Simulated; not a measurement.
{"formula": "FeCo2Sn3", "space_group": "Pmma", "property": "magnetic ground state among collinear orders", "method": {"name": "r²SCAN", "program": "dft", "known_error": "On metals of V to Ni other than oxides and halides in our tests, it told rightly whether a magnet has a net moment or is an antiferromagnet in 82 of 96, made strong magnets' net moments 14% too large on average, and gave moments to 13 of 22 that have no magnetic order. Its competing phases and elements may have used any of our builds. Put on one zero, their energies agreed within 0.13 meV per atom in nine of ten, but about one magnetic run in fifty ended in another state."}, "notes": ["The moments are spins alone, and a site's is that within a sphere whose radius is about 0.4 of its atom's shortest bond.", "A label such as Co1 counts that element's sites, in the structure's order.", "The values with spin–orbit coupling rest on a further run, with no atom moved and the spins started along c. All the others leave it out.", "r²SCAN puts the magnetic metals Cr, Fe and Co too low in energy beside many of their compounds, so one that has been made can seem unstable, most of all where that element is among its competing phases. r²SCAN puts grey tin, the reference for Sn, about 0.1 eV per atom too far below white tin, the metal (against the real difference in Mehl et al., arXiv:2010.07168). So a metal's formation energy can be about 0.1 eV too high for each Sn atom, as our fit to measured intermetallics also finds, with a wide scatter. That changes its energy above the hull only where elemental Sn is a competing phase.", "Plain r²SCAN's moments in the antiferromagnetic metals that we tested were about right where the measured ones are large, but 1 to 2 μB too high where those are about 2 μB or less. Plain r²SCAN also gives moments, small or large, to many metals that have no magnetic order."], "caution": "Some of these results are doubtful; see the notes after them.", "values": {"magnetic_order": "antiferromagnetic", "kind_of_order_is_decided_in_this_method": true, "net_moment_μB_per_formula_unit": 0.0, "site_moments_μB": {"Fe": [2.66, -2.66], "Co1": [1.23, -1.23], "Co2": [1.03, -1.03]}, "with_spin_orbit": {"sizes_of_spin_moments_μB": {"Fe": 2.66, "Co": {"from": 1.01, "to": 1.23}}}, "without_it_on_the_same_k_points": {"sizes_of_spin_moments_μB": {"Fe": 2.66, "Co": {"from": 1.01, "to": 1.23}}}, "list_of_orders": [{"order": "the ground state's order (spins opposed in none of the Co2–Fe pairs at 2.58 Å, none of the Co1–Co1 pairs at 2.61 Å, all of the Co1–Co2 pairs at 2.70 Å, all of the Fe–Fe pairs at 4.36 Å and none of the Co2–Co2 pairs at 5.39 Å)", "energy_meV_per_magnetic_atom": -32}, {"order": "spins opposed in none of the Co2–Fe pairs at 2.58 Å, all of the Co1–Co1 pairs at 2.61 Å, half of the Co1–Co2 pairs at 2.70 Å, all of the Fe–Fe pairs at 4.36 Å and all of the Co2–Co2 pairs at 5.39 Å", "energy_meV_per_magnetic_atom": -18.1}, {"order": "spins opposed in all of the Co2–Fe pairs at 2.58 Å, none of the Co1–Co1 pairs at 2.61 Å, all of the Co1–Co2 pairs at 2.70 Å, all of the Fe–Fe pairs at 4.36 Å and none of the Co2–Co2 pairs at 5.39 Å", "energy_meV_per_magnetic_atom": -1.5}, {"order": "spins opposed in none of the Co2–Fe pairs at 2.58 Å, none of the Co1–Co1 pairs at 2.61 Å, all of the Co1–Co2 pairs at 2.70 Å, none of the Fe–Fe pairs at 4.36 Å and none of the Co2–Co2 pairs at 5.39 Å", "energy_meV_per_magnetic_atom": 0}]}, "structure": {"cell": {"a": 5.205, "b": 4.373, "c": 9.236}, "sites": [["Fe", "2a", 0, 0, 0], ["Co", "2c", 0, 0, 0.5], ["Co", "2e", 0.25, 0, 0.2432], ["Sn", "2e", 0.25, 0, 0.7427], ["Sn", "2f", 0.25, 0.5, 0.0876], ["Sn", "2f", 0.25, 0.5, 0.4153]], "relaxed_in": "r²SCAN", "starting_structure": "a calculated one, made by putting other elements into a structure from the Materials Project or the Crystallography Open Database and relaxing it with the learned potential PET-OMat"}, "ground_state": {"method": "r²SCAN", "program": "dft", "energy_above_hull_meV_per_atom": 141}, "notes_on_the_results": {"notes": ["By their coarse meshes of k-points, the list's energies can be several meV off.", "Another structure of this formula, one from OQMD in space group Cmmm, lies 9 meV per atom below the crystal.", "Spins are parallel out to 2.60 Å, and opposed in all of the Co1–Co2 pairs at 2.71 Å.", "This is the lowest state found from 31 collinear starts. The list's distances and energies, per Fe or Co atom, are from rougher runs with fewer k-points, on the structure relaxed from parallel spins. With the two compared states relaxed and with the full k-points, this state lies 33 meV per Fe or Co atom below the state that parallel spins led to. Some spins of a parallel start turned over by themselves, so there is no relaxed parallel state to compare with. One of the rougher runs did end with its spins parallel (1.1 μB on only half of the Co), at +7.7 on the list's scale. The list leaves out further states, from +3.1 up."]}}